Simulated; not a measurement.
{"formula": "ScPdCu", "space_group": "I4mm", "property": "relaxed structure and formation energy", "method": {"name": "r²SCAN", "program": "dft", "known_error": "On alloys and other crystals with few anions or none in our tests, it missed measured formation enthalpies by 0.05 eV per atom and volumes by 1.5% on average. Its competing phases and elements may have used any of our builds. Put on one zero, their energies agreed within 0.13 meV per atom in nine of ten, but about one magnetic run in fifty ended in another state."}, "notes": ["A learned potential took the relaxation's first steps, and DFT finished it. No distortion of lower symmetry was looked for, except any that an order of spins or orbitals brings, so the crystal may be unstable against one.", "The hull is built from a list of measured and predicted phases of these elements, in the same method. Most of those were relaxed by a learned potential and then loosely by DFT, which in a few left the potential's cell as it was.", "In our tests the cohesive energies of 22 transition metals missed by 0.4 eV per atom on average, and a compound carries its elements' errors in proportion.", "The states at the Fermi level are averaged over about 0.1 eV.", "The formation energy is relative to hcp Sc (ferromagnetic in r²SCAN, unlike the real metal; the moments lower that metal by about 40 meV per Sc atom), fcc Pd (ferromagnetic in r²SCAN, unlike the real metal; the moments lower that metal by about 10 meV per Pd atom) and fcc Cu.", "Our list of phases has no other structure of this formula, so none was compared."], "values": {"formation_energy_eV_per_atom": -0.567, "energy_above_hull_meV_per_atom": 62, "cohesive_energy_eV_per_atom": 4.57, "band_gap_eV": 0.0, "states_at_fermi_level_per_eV_per_atom": 0.59, "unenhanced_sommerfeld_coefficient_mJ_per_K2_per_mol_of_atoms": 1.38, "density_g_per_cm3": 7.51, "volume_Å3_per_atom": 15.84, "magnetic_order": "none", "dimensions_of_bonding": 3, "is_polar": true, "nearest_neighbours_Å": {"Pd–Cu": 2.74, "Sc–Pd": 2.76}, "neighbours": {"Sc": "5 Pd (4 at 2.76 and 1 at 2.81 Å), 5 Cu (4 at 2.78 and 1 at 2.79 Å) and 4 Sc at 3.35 Å", "Pd": "5 Cu (4 at 2.74 and 1 at 2.86 Å) and 5 Sc (4 at 2.76 and 1 at 2.81 Å)", "Cu": "5 Pd (4 at 2.74 and 1 at 2.86 Å) and 5 Sc (4 at 2.78 and 1 at 2.79 Å)"}, "shortest_distances_of_other_pairs_Å": {"Pd–Pd": 3.35, "Cu–Cu": 3.35}, "lowest_mixture_of_other_formulas": [{"formula": "ScPd", "space_group": "Pm-3m", "share_of_atoms": 0.5, "formation_energy_eV_per_atom": -0.908, "structure_is_from": "the Materials Project"}, {"formula": "ScPdCu4", "space_group": "F-43m", "share_of_atoms": 0.5, "formation_energy_eV_per_atom": -0.35, "structure_is_from": "OQMD"}], "energy_above_that_mixture_meV_per_atom": 62}, "structure": {"cell": {"a": 3.35, "c": 8.466}, "sites": [["Sc", "2a", 0, 0, 0], ["Pd", "2a", 0, 0, 0.3324], ["Cu", "2a", 0, 0, 0.6708]], "relaxed_in": "r²SCAN", "before_relaxation": {"source": "a calculated one from the Alexandria database", "space_group": "I4mm", "cell": {"a": 3.387, "c": 8.516}, "sites": [["Sc", "2a", 0, 0, 0], ["Pd", "2a", 0, 0, 0.3337], ["Cu", "2a", 0, 0, 0.6698]]}}, "notes_on_the_results": {"notes": ["No lower state came from starting with parallel or opposed spins."]}, "run_times": {"relaxation_and_ground_state": ["The learned potential PET-MAD, first guess at the structure, which DFT may not use (3 atoms): 17 s on 4 vCPUs (AMD EPYC).", "r²SCAN single point, 9 runs: from 6 s (3 atoms, 200 k-points, spin-polarised) to 42 s (6 atoms, 512 k-points, spin-polarised, light settings) on 4 vCPUs (Intel Xeon), summing to 2.2 min.", "r²SCAN relaxation (3 atoms, 864 k-points, 6 steps): 14 s on 4 vCPUs (Intel Xeon).", "r²SCAN relaxation (3 atoms, 4,608 k-points, 4 steps): 12 s on 16 vCPUs (Intel Xeon).", "r²SCAN single point with band energies (3 atoms, 864 k-points, bands at 387 k-points): 17 s on 4 vCPUs (Intel Xeon).", "Together these used 15 vCPU-minutes."]}}